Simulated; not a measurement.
{"formula": "Sr2Bi2O2S3", "space_group": "C2/m", "property": "point defect", "of": {"defect": "Mn on Bi's site"}, "method": {"name": "r²SCAN supercell at one k-point, searched from several starting structures in PBEsol, corrected for its size, and set against HSE06's band edges", "program": "VASP 6.6.1, with our DFT code for the band edges and the permittivity, and pydefect 0.10.1 for the correction", "known_error": "Twenty-nine levels of Ti to Cu, nearly all in tetrahedral semiconductors, were 0.2 eV from measured ones on average, but both in gaps of over 3.5 eV were 0.8 too high; formation energies were 0.5 eV off for Schottky and Frenkel pairs, nearly all in halides, and a like calculation of neutral oxygen vacancies was 0.8 eV off."}, "notes": ["Charges from +4 to −4 were calculated, in a supercell of 54 atoms whose images lie 10.0 Å apart. There, at one mean-value k-point, away from Γ, VASP relaxed 52 defect structures with PBEsol, and then, with r²SCAN, the best at each charge that the defect held. A relaxation stops, often at its first step in the second functional, once it is predicted to gain under 4 meV more in the first or 8 meV in the second, and that gain is counted. One that runs out of steps may have up to 50 meV left. The size correction (after Kumagai and Oba) uses a static permittivity of 12 to 109 by axis.", "Where Mn has a partly filled d or f shell, its levels are less sure, since r²SCAN misplaces such a shell.", "O₂ is taken as no richer than at 1000 K and 1 bar, and all else is at 0 K.", "Only the nearest neighbours are listed, so longer bonds may be left out.", "The remaining notes are on the crystal's structure and ground state.", "Without spin–orbit coupling, the gap in r²SCAN of a compound of Pb, Bi or Po can be far wider than the real one, as it is in PbTe and Bi₂Te₃.", "With spin–orbit coupling a gap in r²SCAN is usually too narrow, so it needn't be nearer the real one than the gap without."], "caution": "Some of these results are doubtful; see the notes after them.", "structure": {"cell": {"a": 13.143, "b": 3.981, "c": 9.514, "beta": 124.19}, "sites": [["Sr", "4i", 0.0981, 0, 0.3913], ["Bi", "4i", 0.3079, 0, 0.8642], ["O", "4i", 0.313, 0, 0.6509], ["S", "2a", 0, 0, 0], ["S", "4i", 0.3705, 0, 0.2865]], "relaxed_in": "r²SCAN", "starting_structure": "a calculated one, made by putting other elements into a structure from the Materials Project or the Crystallography Open Database and relaxing it with the learned potential PET-OMat"}, "values": {"host_band_gap_eV": 2.08, "stable_charges": null, "transition_levels": [{"charges": "+3/+2", "above_valence_band_eV": null, "below_conduction_band_eV": null}], "formation_energy_with_fermi_level_at_valence_band_top_eV": {"+3": 0.29, "+2": null}, "formation_energy_with_fermi_level_in_mid_gap_eV": null, "growth_for_these_energies": {"favours_the_defect": "most", "chemical_potentials_from_elements_at_0_K_eV": {"Mn": -1.73, "Bi": 0.0}, "in_equilibrium_with": ["elemental Bi", "solid SrS from the Materials Project", "solid Sr₄Bi₆S₁₃ (structure by analogy)", "solid SrMnO₃ from the Materials Project"]}, "unpaired_electrons": {"+3": 3}}, "ground_state": {"method": "r²SCAN", "program": "our DFT code", "energy_above_hull_meV_per_atom": 0, "magnetic_order": "none"}, "notes_on_the_results": {"notes": ["Aligned by the mean electrostatic potential, HSE06's valence-band top lies 0.25 eV below r²SCAN's, and its conduction-band bottom 0.04 eV above r²SCAN's, whose gap is 1.78 eV with the supercell's settings. These values leave out spin–orbit coupling, which narrows the ground state's gap by 0.47 eV. Unless it is said below, a deep level stays put while those edges move, so its depth changes by that edge's shift.", "The level (+3/+2) isn't given: a further electron may well be held like the one before it, but this method can't show how deeply. Whatever that state's energy, the charges +3 and +1 cross 0.31 eV above the valence-band top and 1.77 eV below the conduction-band bottom.", "At a charge of +3, with three unpaired electrons and 91% of the atoms' spin on one Mn, it has 1 O at 1.73 Å and 4 S at 2.31 to 2.47 Å, where Bi had 1 O at 2.07 Å and 4 S at 2.78 to 2.89 Å, and lies 0.4 Å off the site, and 2 S atoms have moved 0.7 to 0.8 Å off their sites, and two S have formed a bond of 2.12 Å. At a charge of 0, with four unpaired electrons and 95% of the atoms' spin on one Mn, it has 1 O at 1.78 Å and 3 S at 2.35 to 2.43 Å, where Bi had 1 O at 2.07 Å and 4 S at 2.78 to 2.89 Å (of which 1 S is now 3.33 Å away), and lies 0.5 Å off the site. At a charge of −1, with five unpaired electrons and 95% of the atoms' spin on one Mn, it has 1 O at 1.92 Å and 3 S at 2.56 to 2.65 Å, where Bi had 1 O at 2.07 Å and 4 S at 2.78 to 2.89 Å (of which 1 S is now 3.12 Å away), and lies 0.4 Å off the site. At a charge of −4, with four unpaired electrons and 85% of the atoms' spin on one Mn, it has 1 O at 1.93 Å and 3 S at 2.45 to 2.51 Å, where Bi had 1 O at 2.07 Å and 4 S at 2.78 to 2.89 Å (of which 1 S is now 3.37 Å away), and lies 0.6 Å off the site, and 2 S atoms have moved 0.7 to 1.0 Å off their sites.", "The following capture's numbers are only for information, and aren't settled, since the energy of one of its two charges isn't. At a charge of 0 the defect can capture an electron from the conduction-band bottom, which frees 1.38 eV. The atoms then move, by 3.5 amu^½ Å in mass-weighted distance, and give 0.86 eV to phonons, so the emission peaks at 0.52 eV. Of that relaxation, 0.22 eV is the correction for the cell's size, mostly for the ions' polarisation beyond it. The motion and its forces are only those within the cell. By the forces that set off that motion, the phonons' mean energy is 52 meV, and so the Huang–Rhys factor is 16. That makes the band 0.50 eV wide at half its height in the cold, and 0.57 eV at 300 K. The two states' parabolas cross 0.08 eV up, which is the classical barrier to capture without light. Any error in HSE06's gap passes into these energies.", "These further numbers aren't settled. By r²SCAN's own states, at +4, +3, +2, +1, 0, −1, −2, −3 and −4, (+3/+2) lies 0.02 eV inside the conduction band.", "Whether a charge more negative than +2 is stable isn't known, since that turns on an energy that this method can't give.", "These numbers aren't settled, and are only for information. The charges that came out stable are +3, 0, −1 and −4. With the Fermi level at the valence-band top, the formation energy came out at 2.32 eV or less at a charge of +2, 0.91 eV at +1, 1.22 eV at 0, 1.92 eV at −1, 4.10 eV at −2, 5.60 eV at −3 and 7.30 eV at −4. A bound isn't a run's energy, but that of the next charge with a weakly bound carrier added. Counted from the valence-band top, the runs put the level (+3/0) at 0.31 eV, the level (0/−1) at 0.70 eV and the level (−1/−4) at 1.79 eV. In mid-gap the formation energy came out at 0.88 eV."]}, "run_times": {"this_property": ["Our DFT code, r²SCAN single point (9 atoms, 48 k-points): 7 s on 4 vCPUs (AMD EPYC).", "Our DFT code, HSE06 single point with band energies (9 atoms, 54 k-points, bands at 4 k-points): 1.7 min on 16 vCPUs (Intel Xeon).", "Our DFT code, r²SCAN single point with band energies (9 atoms, 108 k-points, bands at 4 k-points): 9 s on 4 vCPUs (Intel Xeon 6975P-C).", "Our DFT code, r²SCAN DFPT Γ-point phonons, permittivity and Born charges with their ground state (9 atoms, 81 k-points, further k-points of its own for the field's response): 54 s on 16 vCPUs (AMD EPYC).", "Our DFT code, r²SCAN DFPT Γ-point phonons with their ground state (9 atoms, 300 k-points): 41 s on 16 vCPUs (AMD EPYC).", "pydefect, finite-size charge corrections, 56 runs: 2 to 3 s each on 4 vCPUs, summing to 2.2 min.", "Its runs, timed or not, include those on the perfect crystal, and any on an element, but not those behind its hull of competing phases."]}}